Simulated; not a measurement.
{"formula": "C4H3N5O3", "space_group": "P2_1/c", "property": "spin–orbit splittings at the band edges", "method": {"name": "r²SCAN with spin–orbit coupling", "program": "dft", "known_error": "In our tests on 11 semiconductors with no atom heavier than tellurium, r²SCAN's split-off energies were typically 5% under the measured ones (in Carrier and Wei, arXiv:cond-mat/0403409), while its gaps are usually too narrow, and its spin splittings have had only one test against measurement (Sakano et al., arXiv:1205.3005)."}, "notes": ["The bands, and so the gap, were made self-consistent with spin–orbit coupling, with no atom moved.", "The crystal has an inversion, which with time reversal keeps every level twofold, so no band's spins are split.", "Coordinates of k are in the reciprocal axes of the conventional cell."], "caution": "The crystal's structure or ground state is in some doubt; see the notes after the results.", "structure": {"cell": {"a": 8.542, "b": 5.676, "c": 14.363, "beta": 117.95}, "sites": [["C", "4e", 0.0533, 0.2034, 0.1915], ["C", "4e", 0.1307, 0.6283, 0.6041], ["C", "4e", 0.2877, 0.661, 0.59], ["C", "4e", 0.3949, 0.0407, 0.1353], ["H", "4e", 0.0718, 0.6079, 0.3426], ["H", "4e", 0.0325, 0.1138, 0.6651], ["H", "4e", 0.1142, 0.1966, 0.2774], ["O", "4e", -0.002, 0.7469, 0.579], ["O", "4e", 0.3634, 0.7746, 0.3214], ["O", "4e", 0.3798, 0.0664, 0.8954], ["N", "4e", 0.1668, 0.0905, 0.1555], ["N", "4e", 0.3136, 0.6613, 0.0411], ["N", "4e", 0.3273, 0.5053, 0.9978], ["N", "4e", 0.3213, 0.1863, 0.1738], ["N", "4e", 0.4387, 0.5876, 0.3595]], "relaxed_in": "r²SCAN+rVV10", "starting_structure": "a measured one from the Crystallography Open Database"}, "values": {"r²SCAN_gap_without_the_coupling_eV": 1.69, "r²SCAN_gap_with_the_coupling_eV": 1.69, "valence_top_at": "Γ", "conduction_bottom_at": "near k = (0, 0.42, 0)", "valence_spin_splitting_meV": 0, "valence_spin_splitting_coefficient_α_eV_Å": 0, "conduction_spin_splitting_meV": 0, "conduction_spin_splitting_coefficient_α_eV_Å": 0}, "ground_state": {"method": "r²SCAN+rVV10", "program": "dft", "energy_above_hull_meV_per_atom": 561, "magnetic_order": "none"}, "notes_on_the_results": {"notes": ["Without the coupling, neither edge is a threefold level that lies clear of the other bands, so no split-off energy is given.", "The remaining notes are on the crystal's structure and ground state.", "Its volume ends 8% smaller than in the measured structure from which it began. The calculation leaves out thermal and zero-point expansion.", "In our tests on crystals of molecules, so narrow a gap in r²SCAN+rVV10 was typically 25 to 40% narrower than HSE06's, which may itself be too narrow."]}, "run_times": {"this_property": ["r²SCAN single point, 2 runs (60 atoms): 4 s (18 k-points) and 43 s (72 k-points) on 16 vCPUs.", "r²SCAN single point with band energies, 3 runs (60 atoms, 18 k-points): from 10 s (bands at 8 k-points) to 64 s (bands at 55 k-points) on 16 vCPUs (Intel Xeon), summing to 96 s.", "r²SCAN+SOC single point with band energies (60 atoms, 18 k-points, with a search for the band edges over many further k-points): 53 s on 16 vCPUs (Intel Xeon).", "Together these used 52 vCPU-minutes."]}}